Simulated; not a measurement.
{"formula": "RbBeBr3", "space_group": "C2/m", "property": "spin–orbit splittings at the band edges", "method": {"name": "r²SCAN with spin–orbit coupling", "program": "dft", "known_error": "In our tests on 11 semiconductors with no atom heavier than tellurium, r²SCAN's split-off energies were typically 5% under the measured ones (in Carrier and Wei, arXiv:cond-mat/0403409), while its gaps are usually too narrow, and its spin splittings have had only one test against measurement (Sakano et al., arXiv:1205.3005)."}, "notes": ["The bands, and so the gap, were made self-consistent with spin–orbit coupling, with no atom moved.", "The crystal has an inversion, which with time reversal keeps every level twofold, so no band's spins are split.", "Coordinates of k are in the reciprocal axes of the conventional cell.", "The remaining notes are on the crystal's structure and ground state.", "The gap of a halide in r²SCAN+rVV10 is typically 25 to 35% too narrow, by our tests."], "values": {"r²SCAN_gap_without_the_coupling_eV": 5.49, "r²SCAN_gap_with_the_coupling_eV": 5.42, "valence_top_at": "near k = (0.21, 0, 0.23)", "conduction_bottom_at": "Γ", "valence_spin_splitting_meV": 0, "valence_spin_splitting_coefficient_α_eV_Å": 0, "conduction_spin_splitting_meV": 0, "conduction_spin_splitting_coefficient_α_eV_Å": 0}, "structure": {"cell": {"a": 11.406, "b": 9.34, "c": 5.536, "beta": 92.31}, "sites": [["Rb", "4i", 0.1739, 0, 0.7381], ["Be", "4g", 0, 0.344, 0], ["Br", "4i", 0.3968, 0, 0.212], ["Br", "8j", 0.1133, 0.2171, 0.2323]], "relaxed_in": "r²SCAN+rVV10", "starting_structure": "a calculated one from the Open Quantum Materials Database"}, "ground_state": {"method": "r²SCAN+rVV10", "program": "dft", "energy_above_hull_meV_per_atom": 0, "magnetic_order": "none"}, "notes_on_the_results": {"notes": ["Without the coupling, neither edge is a threefold level that lies clear of the other bands, so no split-off energy is given."]}, "run_times": {"this_property": ["r²SCAN single point, 2 runs (10 atoms): 5 s (30 k-points) and 13 s (128 k-points) on 4 vCPUs.", "r²SCAN single point with band energies (10 atoms, 30 k-points, bands at 91 k-points): 10 s on 16 vCPUs (AMD EPYC).", "r²SCAN single point with band energies (10 atoms, 30 k-points, bands at 25 k-points): 7 s on 4 vCPUs (AMD EPYC).", "r²SCAN+SOC single point with band energies (10 atoms, 30 k-points, with a search for the band edges over many further k-points): 7 s on 16 vCPUs (AMD EPYC).", "Together these used 6.2 vCPU-minutes."]}}